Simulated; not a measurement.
{"formula": "EuHfO3Cl", "space_group": "C2/m", "property": "refractive index and optical absorption", "method": {"name": "r²SCAN by independent particles, moved to HSE06's gap, without excitons, local fields, phonons or spin–orbit coupling", "program": "dft", "known_error": "We have no test on magnets, and in our tests on 54 other crystals with direct gaps over 1.2 eV, it missed the refractive index measured below the gap by 3% on average."}, "notes": ["Spin–orbit coupling, which is left out, splits a partly filled f shell, and may change the gap and this spectrum markedly.", "The onsets share the error of HSE06's gap. We have no test on trivalent europium, whose empty 4f level may set the gap, and in our tests on three chalcogenides of divalent europium, whose gaps start from 4f levels, HSE06 was 1 to 1.5 eV narrower than the measured gap.", "The remaining notes are on the crystal's structure and ground state.", "r²SCAN puts Eu's filled 4f levels too high, which narrows the gap of a compound of divalent Eu or closes it, and its volume can be 5% too small. It also binds trivalent Eu too weakly, by about 0.6 eV for each Eu atom beyond its usual error, in our test against measurement.", "Beside the open 4f shell of trivalent Ce, Eu or Yb, the gap in r²SCAN usually opens at the 4f levels, and was 4 to 8 times too narrow in our tests on five oxides.", "r²SCAN can choose the wrong magnetic order, or give one to a crystal that really has none."], "caution": "Some of these results are doubtful; see the notes after them.", "values": {"refractive_index_at_long_wavelengths": 1.9, "electronic_permittivity": 3.6, "refractive_index_at_589_nm": 1.95, "refractive_index_at_589_nm_by_polarisation": {"at 48° from c": 1.89, "at 30° from a": 1.94, "along b": 2.02}, "birefringence_at_long_wavelengths": 0.09, "birefringence_at_589_nm": 0.127, "abbe_number": 17, "onset_of_direct_absorption_at_1_per_μm_eV": 3.14, "onset_above_band_gap_eV": 0.0, "onset_of_direct_absorption_at_10_per_μm_eV": 3.31, "direct_absorption_at_589_nm_per_μm": 0, "efficiency_of_an_ideal_solar_cell_0.5_μm_thick_by_direct_absorption_percent": 3.1}, "structure": {"cell": {"a": 10.429, "b": 4.001, "c": 10.18, "beta": 108.22}, "sites": [["Eu", "4i", 0.2233, 0, 0.1965], ["Hf", "4i", 0.3833, 0, 0.5729], ["O", "4i", 0.1718, 0, 0.4313], ["O", "4i", 0.3483, 0, 0.7574], ["O", "4i", 0.4161, 0, 0.3749], ["Cl", "4i", 0.1134, 0, 0.8997]], "relaxed_in": "r²SCAN", "starting_structure": "a calculated one, made by putting other elements into a structure from the Materials Project or the Crystallography Open Database and relaxing it with the learned potential PET-OMat"}, "ground_state": {"method": "r²SCAN", "program": "dft", "energy_above_hull_meV_per_atom": 30, "magnetic_order": "ferromagnetic", "kind_of_order_is_decided_in_this_method": false}, "notes_on_the_results": {"notes": ["Every transition is moved up by 2.71 eV, which makes the least direct gap 3.14 eV, as in HSE06. That is also its band gap.", "The transition across r²SCAN's least direct gap, at Γ, is weak: its Kane energy 2|p|²/m is 0.02 eV, as a mean over polarisations. That is summed over the 2 transitions within about 0.03 eV of the lowest. No transition at that point up to 3.0 eV higher has a mean Kane energy of 1 eV.", "Some polarisation reaches 1 per μm at 3.14 eV, and at 3.24 eV all of them do, a spread of 0.10 eV. The first polarisation lies along b and the last nearly perpendicular to the bc plane, 90° apart.", "Up to 10 eV, the mean ε₂, smoothed by 0.1 eV, has a peak of 1.4 at 3.5 eV.", "Sunlight (AM1.5G) offers 1.2 mA/cm² above the band gap of 3.14 eV, of which a film 500 nm thick on a mirror, with no reflection at its front, absorbs 1.2. With only the radiative loss of a perfect absorber with that gap, a film's efficiency would be 3.1%. That is as uncertain as the absorption near the edge.", "The shift exceeds the gap that it corrects, so the strength of the absorption near the edge is uncertain. Where that absorption is strong, the index is uncertain too, even at long wavelengths. In a magnet one shift for all transitions is crude, and those within an ion's own shell, which colour many such crystals, are missing. r²SCAN misplaces the f levels of Eu, so the transitions from or to them are unreliable.", "The remaining notes are on the crystal's structure and ground state.", "Its Eu has a moment of about 6 μB, which marks it as trivalent, or nearly so. The real trivalent ion has no moment in its ground state, since its orbital moment, which is left out here, cancels its spin. r²SCAN also puts its one empty majority-spin 4f level at or just above the Fermi level, which closes any real gap or makes it far too narrow.", "The magnetic order is undecided, since the lowest states are too close to rank with confidence.", "The gap depends on the order: in r²SCAN and on the same k-points, another state, with opposed spins and no net moment, has a gap that is 0.08 eV wider."]}, "run_times": {"this_property": ["HSE06 single point with band energies (12 atoms, 36 k-points, bands at 4 k-points, spin-polarised): 84 s on 16 vCPUs (Intel Xeon).", "r²SCAN single point with independent-particle optics (12 atoms, 200 k-points, 100-point k-mesh for the optics, 150 bands, k·p interpolation between the k-points, spin-polarised): 54 s on 16 vCPUs (Intel Xeon).", "r²SCAN single point with independent-particle optics (12 atoms, 200 k-points, 1 k-point for the optics, 49 empty bands, spin-polarised): 97 s on 16 vCPUs (Intel Xeon).", "Together these used 63 vCPU-minutes."]}}